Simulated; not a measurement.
{"formula": "PdTe2", "space_group": "P-3m1", "property": "the band gap in LAK, TASK, mTASK or HLE17, semilocal stand-ins for a hybrid", "method": {"name": "a meta-GGA made for gaps, starting from the crystal as relaxed in r²SCAN+rVV10", "program": "VASP 6.6.1", "settings": {"functional": "TASK"}, "run_in": "TASK", "in_general": "Each meta-GGA is self-consistent on the ground state's structure and magnetic order, without spin–orbit coupling. Against measured gaps, our mean signed errors for s–p semiconductors and for insulators over 4.5 eV were: TASK +0.1 and −0.5 eV, mTASK +0.4 and +0.5, LAK −0.2 and −2.4, HLE17 −0.3 and −1.7, and r²SCAN −0.6 and −2.5. All were low for oxides with empty d shells, and TASK averaged −0.7 in oxides and fluorides. VASP gives the levels, and our own scripts find the band edges. Any check in GPAW calls Libxc through a wrapper of our own for LAK and HLE17, and makes some of its PAW files afresh."}, "values": {"band_gap_in_TASK_in_eV": 0, "excess_of_the_least_direct_gap_over_the_band_gap_in_TASK_in_eV": null}, "structure": {"cell": {"a": 4.052, "c": 5.161}, "sites": [["Pd", "1a", 0, 0, 0], ["Te", "2d", "1/3", "2/3", 0.2658]], "relaxed_in": "r²SCAN+rVV10", "starting_structure": "a measured one from the Crystallography Open Database"}, "notes_on_the_results": {"notes": ["Band gap in TASK, by VASP, on the structure that r²SCAN+rVV10 gave: none, so it is a metal. It was run without spin, as the ground state has no moments, so a gap that needs moments, as a Mott insulator's does, would be missed.", "Band gap in r²SCAN+rVV10 itself, by our DFT code in the ground state: none, so it is a metal."]}, "run_times": {"this_calculation": ["VASP, TASK ground state and band-edge search (3 atoms, 384 k-points): 98 s on 16 vCPUs (AMD EPYC)."]}}